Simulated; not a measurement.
{"formula": "Bi2Te3", "space_group": "R-3m", "property": "core-level binding energy in X-ray photoemission", "of": {"line": "Bi 4f7/2"}, "method": {"name": "HSE06 without the valence electrons' spin–orbit coupling, with a core electron taken out of one atom in a supercell of 45 atoms, and the valence electrons relaxed (ΔSCF)", "program": "dft", "known_error": "In our tests without moments, this calculation in HSE06 put 15 measured lines of elements past Ti too low by 0.4 to 2.8 eV, so only differences between one element's crystals should be set against measurements."}, "notes": ["The hole leaves the supercell charged. The DFT code adds 0.07 eV for its periodic images, with the electrons' permittivity of 17.8 to 27.2 that it gives in r²SCAN.", "Counted from the valence band's top, an energy tells as much of that top as of the atom's charge, and a spectrum that is counted from the Fermi level would lie higher.", "If the valence band's top is mainly of the p states of Te, spin–orbit coupling would raise it, and the energy with it, by tenths of an eV.", "The energies are the calculation's own, with no measured line to set their scale. In the supercell, the DFT code's search for a lower state of the electrons was off. Satellites, vibrations and surfaces are left out.", "The remaining notes are on the crystal's structure and ground state.", "The ground state's two gaps alone don't show whether spin–orbit coupling has inverted the bands.", "Without spin–orbit coupling, the gap in r²SCAN+rVV10 of a compound of Pb, Bi or Po can be far wider than the real one, as it is in PbTe and Bi₂Te₃.", "With spin–orbit coupling a gap in r²SCAN+rVV10 is usually too narrow, unless the bands are inverted, so it needn't be nearer the real one than the gap without."], "caution": "The crystal's structure or ground state is in some doubt; see the notes after the results.", "values": {"binding_energy_from_the_valence_band_top_eV": 156.14, "counted_from": "the valence band's top"}, "structure": {"cell": {"a": 4.393, "c": 31.468}, "sites": [["Bi", "6c", 0, 0, 0.3982], ["Te", "3a", 0, 0, 0], ["Te", "6c", 0, 0, 0.2141]], "relaxed_in": "r²SCAN+rVV10", "starting_structure": "a measured one from the Crystallography Open Database"}, "ground_state": {"method": "r²SCAN+rVV10", "program": "dft", "energy_above_hull_meV_per_atom": 0, "magnetic_order": "none"}, "notes_on_the_results": {"notes": ["The same calculation in plain r²SCAN gives 157.49 eV. Part of that difference is the core's own, and alike in all of the element's crystals.", "The remaining notes are on the crystal's structure and ground state.", "Learned potentials relaxed some other structures of this formula and put them higher, and DFT didn't calculate them, so one may still be lower."]}, "run_times": {"this_property": ["HSE06 single point (5 atoms, 54 k-points): 13 s on 16 vCPUs (AMD EPYC).", "r²SCAN DFPT permittivity and Born charges with their ground state (5 atoms, 242 k-points, 2,700-point k-mesh for the density and further k-points of its own for the field's response): 53 s on 16 vCPUs (AMD EPYC).", "pydefect, image-charge correction: 2 s on 4 vCPUs (AMD EPYC).", "HSE06 ΔSCF core-level binding energy from a ground state and a spin-polarised core-hole run (45 atoms, 6 k-points): 27 min on 32 vCPUs (AMD EPYC).", "r²SCAN+rVV10 single point (5 atoms, 54 k-points): 8 s on 4 vCPUs (AMD EPYC).", "r²SCAN single point (5 atoms, 54 k-points): 9 s on 4 vCPUs (AMD EPYC).", "r²SCAN ΔSCF core-level binding energy from a ground state and a spin-polarised core-hole run (45 atoms, 6 k-points): 2.5 min on 16 vCPUs (Intel Xeon).", "Together these used 15 vCPU-hours."]}}